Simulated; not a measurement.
{"formula": "ScRuPdAl", "space_group": "F-43m", "property": "Mössbauer parameters", "of": {"nucleus": "99Ru"}, "method": {"name": "r²SCAN", "program": "dft", "known_error": "In our tests its isomer shifts missed 11 measured ones by 0.06 mm/s on average, of a range of 1.9."}, "notes": ["The parameters are for atoms at rest. Velocities are for the γ ray of 89.4 keV.", "The isomer shift is against Ru metal, from the density at the nucleus by a straight line that is fitted to the measured shifts of 11 sites. Four of those are complex ions, which we calculated in salts of our own choice."], "structure": {"cell": {"a": 6.231}, "sites": [["Sc", "4a", 0, 0, 0], ["Ru", "4c", 0.25, 0.25, 0.25], ["Pd", "4d", 0.75, 0.75, 0.75], ["Al", "4b", 0.5, 0.5, 0.5]], "relaxed_in": "r²SCAN", "starting_structure": "a calculated one from the Alexandria database"}, "values": {"sites": {"Ru": {"isomer_shift_mm_per_s": -0.45, "quadrupole_coupling_mm_per_s": 0}}}, "ground_state": {"method": "r²SCAN", "program": "dft", "energy_above_hull_meV_per_atom": 48, "magnetic_order": "none"}, "notes_on_the_results": {"notes": ["By Löwdin's projections, Ru's d orbitals hold 7.67 electrons. These counts move charge from anions to cations, so they compare only between sites with like neighbours, and to about 0.03 electron.", "The remaining notes are on the crystal's structure and ground state.", "The crystal lies 48 meV per atom above another structure of this formula, one from our own calculations in space group P4/nmm."]}, "run_times": {"this_property": ["r²SCAN single point with electric field gradients, 2 runs (4 atoms): 18 s (19×19×19 k-mesh) and 32 s (25×25×25 k-mesh) on 4 vCPUs (AMD EPYC).", "r²SCAN single point (4 atoms, 15×15×15 k-mesh): 11 s on 4 vCPUs (AMD EPYC).", "Together these used 4.1 vCPU-minutes."]}}